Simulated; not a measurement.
{"formula": "La3Pt4As2", "space_group": "C2/m", "property": "relaxed structure and formation energy", "method": {"name": "r²SCAN", "program": "our DFT code", "known_error": "On compounds other than oxides and halides in our tests, it missed measured formation enthalpies by 0.06 eV per atom and volumes by 1.6% on average. Its competing phases and elements may have used any of our builds. Put on one zero, their energies agreed within 0.13 meV per atom in nine of ten, but about one magnetic run in fifty ended in another state."}, "notes": ["A learned potential took the relaxation's first steps, and DFT finished it. No distortion of lower symmetry was looked for, except any that an order of spins or orbitals brings, so the crystal may be unstable against one.", "The values with spin–orbit coupling rest on a further run, with no atom moved. All the others leave it out. In our tests on six compounds, our DFT code and VASP differed by 0.01 eV per atom on average in the coupling's effect on the formation energy.", "The hull is built from a list of measured and predicted phases of these elements, in the same method. Most of those were relaxed by a learned potential and then loosely by DFT, which in a few left the potential's cell as it was.", "In our tests the cohesive energies of 22 transition metals missed by 0.4 eV per atom on average, and a compound carries its elements' errors in proportion.", "The states at the Fermi level are averaged over about 0.1 eV.", "A label such as La1 counts that element's sites, in the structure's order.", "The formation energy is relative to double hcp La, fcc Pt and black As (not its usual form).", "Our list of phases has no other structure of this formula, so none was compared."], "values": {"formation_energy_eV_per_atom": -1.337, "energy_above_hull_meV_per_atom": 40, "cohesive_energy_eV_per_atom": 5.81, "band_gap_eV": 0.0, "states_at_fermi_level_per_eV_per_atom": 0.34, "unenhanced_sommerfeld_coefficient_mJ_per_K2_per_mol_of_atoms": 0.8, "density_g_per_cm3": 10.95, "volume_Å3_per_atom": 22.7, "magnetic_order": "none", "formation_energy_with_spin_orbit_eV_per_atom": -1.31, "band_gap_with_spin_orbit_eV": 0.0, "states_at_fermi_level_with_spin_orbit_per_eV_per_atom": 0.36, "dimensions_of_bonding": 3, "is_polar": false, "nearest_neighbours_Å": {"Pt–As": 2.49, "La–Pt": 3.18}, "neighbours": {"La1": "8 Pt (4 at 3.19, 2 at 3.25 and 2 at 3.39 Å) and 4 As at 3.25 Å", "La2": "8 Pt at 3.18 to 3.40 Å, 4 As (1 at 3.24, 1 at 3.26 and 2 at 3.27 Å) and 2 La at 4.00 and 4.07 Å", "Pt1": "2 As at 2.49 Å, 1 Pt at 2.66 Å and 6 La at 3.20 to 3.32 Å", "Pt2": "1 As at 2.50 Å, 2 Pt at 2.66 Å and 6 La at 3.18 to 3.40 Å", "As": "3 Pt (2 at 2.49 and 1 at 2.50 Å) and 6 La at 3.24 to 3.27 Å"}, "lowest_mixture_of_other_formulas": [{"formula": "LaPtAs", "space_group": "P6_3/mmc", "share_of_atoms": 0.508, "formation_energy_eV_per_atom": -1.473, "structure_is_by_analogy": true}, {"formula": "La7Pt16", "space_group": "I-42m", "share_of_atoms": 0.365, "formation_energy_eV_per_atom": -1.148, "structure_is_by_analogy": true}, {"formula": "La5Pt2As5", "space_group": "P-3m1", "share_of_atoms": 0.127, "formation_energy_eV_per_atom": -1.656, "structure_is_from": "our own calculations"}], "energy_above_that_mixture_meV_per_atom": 40}, "structure": {"cell": {"a": 11.249, "b": 4.315, "c": 8.776, "beta": 106.46}, "sites": [["La", "2a", 0, 0, 0], ["La", "4i", 0.3363, 0, 0.3336], ["Pt", "4i", 0.0544, 0, 0.3837], ["Pt", "4i", 0.2818, 0, 0.9317], ["As", "4i", 0.3896, 0, 0.7187]], "relaxed_in": "r²SCAN", "before_relaxation": {"source": "a calculated one from the Alexandria database", "space_group": "C2/m", "cell": {"a": 11.248, "b": 4.357, "c": 8.787, "beta": 106.81}, "sites": [["La", "2a", 0, 0, 0], ["La", "4i", 0.3362, 0, 0.3342], ["Pt", "4i", 0.0547, 0, 0.3831], ["Pt", "4i", 0.2818, 0, 0.9319], ["As", "4i", 0.3896, 0, 0.7181]]}}, "notes_on_the_results": {"notes": ["Through its 4 As, each La shares edges with 4 La, and corners with 12 La (La–As–La 83 to 136°). That count leaves out Pt.", "The relaxed crystal is itself among the listed phases, one from Alexandria.", "No lower state came from starting with parallel spins."]}, "run_times": {"relaxation_and_ground_state": ["The learned potential PET-MAD, first guess at the structure, which DFT may not use (9 atoms): 16 s on 4 vCPUs (AMD EPYC).", "Our DFT code, r²SCAN single point, 2 runs (9 atoms): 16 s (180 k-points, light settings) and 18 s (60 k-points, spin-polarised) on 4 vCPUs (AMD EPYC).", "Our DFT code, r²SCAN single point, 3 runs (9 atoms): from 9 s (180 k-points, spin-polarised, light settings) to 14 s (480 k-points) on 16 vCPUs (AMD EPYC), summing to 33 s.", "Our DFT code, r²SCAN relaxation (9 atoms, 200 k-points, 5 steps): 10 s on 16 vCPUs (AMD EPYC).", "Our DFT code, r²SCAN single point with band energies (9 atoms, 240 k-points, bands at 314 k-points): 23 s on 16 vCPUs (AMD EPYC).", "Our DFT code, r²SCAN single point with density of states (9 atoms, 108 k-points, 864-point k-mesh for the density of states): 12 s on 16 vCPUs (AMD EPYC).", "Our DFT code, r²SCAN+SOC single point with density of states (9 atoms, 108 k-points, 864-point k-mesh for the density of states): 44 s on 16 vCPUs (AMD EPYC).", "Together these used 36 vCPU-minutes."]}}